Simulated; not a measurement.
{"formula": "Mg4VRh5", "space_group": "P4/mmm", "property": "orbital make-up of the electronic states", "method": {"name": "r²SCAN, with Löwdin's projections of the states", "program": "our DFT code", "known_error": "In our tests on 61 crystals, our DFT code and VASP agreed within 0.05 eV on a centre and 1 point on a share nine times in ten, but another choice of orbitals often changes a share by 10 to 60% of itself, and typically moves a centre by 0.1 eV, or by 0.3 for an early metal's d and 0.7 for a metal's p."}, "notes": ["Our DFT code projects the states on free atoms' orbitals, made orthogonal by Löwdin's method, and our own script averages over energy, so counts and shares are approximate.", "A shell's centre is the mean energy of the middle 80% of its filled states, over all its element's atoms, and its marks are the means around their 10% and 90% points. Its count includes its share of the bonds, so a formally empty shell has one too.", "Energies are from the Fermi level, and states are counted down to −12 eV, or −17 for V 3d. A shell may have gaps between its marks, so its centre is a mean and needn't be a level. Weight in a distant band can pull a mark far out, and the centre too.", "Densities of states are of both spins, and are converged to about 5%, except beside narrow peaks and in dips. Those at the Fermi level are averaged over about 0.1 eV, so beside a steep edge they take in its tail.", "The rest of the states lies in shells that aren't named, such as most elements' outer s, or in no orbital, as between the atoms. Most metals' empty p shells aren't projected on, so their neighbours' counts and shares take in part of that weight.", "The remaining notes are on the crystal's structure and ground state.", "r²SCAN can give a metal moments that are too large, or that the real one lacks, and can choose the wrong order."], "caution": "The crystal's structure or ground state is in some doubt; see the notes after the results.", "structure": {"cell": {"a": 3.06, "c": 15.469}, "sites": [["Mg", "2g", 0, 0, 0.2016], ["Mg", "2g", 0, 0, 0.3999], ["V", "1a", 0, 0, 0], ["Rh", "1d", 0.5, 0.5, 0.5], ["Rh", "2h", 0.5, 0.5, 0.0911], ["Rh", "2h", 0.5, 0.5, 0.2987]], "relaxed_in": "r²SCAN", "starting_structure": "a calculated one from the Alexandria database"}, "values": {"filled_shells": {"V 3d": {"electrons_per_atom": 3.7, "centre_eV": -2.74, "lower_mark_eV": -4.7, "upper_mark_eV": -0.4}, "Rh 4d": {"electrons_per_atom": 8.7, "centre_eV": -2.28, "lower_mark_eV": -4.2, "upper_mark_eV": -0.7}}, "states_at_the_fermi_level_per_eV_per_atom": 0.52, "mean_states_per_eV_per_atom_in_ranges_from_the_fermi_level": {"−1.5 to 0 eV": 1.1, "−0.3 to 0 eV": 0.55, "0 to 0.3 eV": 0.58, "0 to 1.5 eV": 0.63}, "shares_at_the_fermi_level_percent": {"Rh 4d": 49, "V 3d": 28, "the rest": 23}, "states_at_the_fermi_level_per_eV_per_atom_of_its_element": {"V 3d": 1.47, "Rh 4d": 0.5}}, "ground_state": {"method": "r²SCAN", "program": "our DFT code", "energy_above_hull_meV_per_atom": 43, "magnetic_order": "ferromagnetic", "kind_of_order_is_decided_in_this_method": false}, "notes_on_the_results": {"notes": ["Within 1.5 eV of the Fermi level the density of states, per eV and atom and averaged over about 0.1 eV, is highest (1.64) at −0.95 eV. Within 1.5 eV of the Fermi level it is lowest (0.50) at +1.35 eV.", "The remaining notes are on the crystal's structure and ground state.", "The magnetic order is undecided, since the lowest states are too close to rank with confidence."]}, "run_times": {"this_property": ["Our DFT code, r²SCAN single point with density of states (10 atoms, 432 k-points, 2,205-point k-mesh for the density of states, spin-polarised): 40 s on 16 vCPUs (AMD EPYC)."]}}